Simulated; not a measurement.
{"formula": "MgHfAu4", "space_group": "C2/m", "property": "optical response and colour of a metal", "method": {"name": "r²SCAN", "program": "dft", "known_error": "In our tests on 21 metals, its reflectance near 633 nm missed the measured one by 4 percentage points in the median, but by 19 to 28 in copper, TiN and AuAl₂, and in an earlier test by 38 in VN."}, "notes": ["The spectrum is that of independent particles, without local fields or spin–orbit coupling. The free electrons' damping isn't calculated, but taken as 0.1 eV. The transitions between bands are smeared by 0.1 eV, and their lifetimes, which would smooth peaks and dips, are left out.", "A reflectance is a flat surface's at normal incidence, and the colour is that of its mirror reflection in daylight. They and ε are means over polarisations. The film is free-standing and has that mean ε, and the sunlight is AM1.5G. The sphere is far smaller than the wavelength, and a value for a range is a mean over photon energy.", "r²SCAN puts the filled d bands of Au too high, so any transitions from them begin too low, in a true metal by some tenths of an eV.", "The lowest plasmon is taken as the first energy at which ε₁ rises through zero with an ε₂ under 2, or under 5 if that zero is sharp. The strongest peak of energy loss can lie far higher. Over 8 eV ε₁ often grazes zero, so the plasmon can be many eV wide, and another zero could have counted. Its energy hasn't been tested against measurement."], "values": {"unscreened_plasma_energy_of_free_electrons_eV": 4.61, "least_unscreened_plasma_energy_over_polarisations_eV": 3.6, "polarisation_of_plasmon_and_onset": "in the direction in which the crystal conducts best", "lowest_plasmon_eV": 10.75, "interband_onset_eV": null, "reflectance_percent": {"450 nm": 45, "550 nm": 49, "633 nm": 50, "650 nm": 49}, "permittivity_at_633_nm": {"ε1": 3.8, "ε2": 19}, "interband_ε2": {"0.5 eV": 33, "0.75 eV": 25, "1 eV": 20, "1.25 eV": 16, "1.5 eV": 17, "2 eV": 18, "3 eV": 12, "5 eV": 8.9}, "colour_CIELAB": {"L*": 75, "a*": -1, "b*": 4, "C*": 4}, "sunlight_absorbed_by_an_opaque_piece_percent": 47, "daylight_through_a_10_nm_film_percent": 26, "width_of_hyperbolic_range_eV": 0.0, "absorption_of_a_small_sphere_in_water_um2_per_um3": {"400 to 700 nm": 16, "700 to 1350 nm": 6.9}, "mean_interband_ε2_from_800_to_2500_nm": 21}, "structure": {"cell": {"a": 9.398, "b": 3.503, "c": 7.045, "beta": 111.59}, "sites": [["Mg", "2a", 0, 0, 0], ["Hf", "2c", 0, 0, 0.5], ["Au", "4i", 0.3366, 0, 0.6676], ["Au", "4i", 0.3374, 0, 0.169]], "relaxed_in": "r²SCAN", "starting_structure": "a calculated one from the Alexandria database"}, "ground_state": {"method": "r²SCAN", "program": "dft", "energy_above_hull_meV_per_atom": 0, "magnetic_order": "none"}, "notes_on_the_results": {"notes": ["The free electrons' plasma energy is 4.61 eV (5.2 at 8° from c, 4.9 along b and 3.6 nearly perpendicular to the bc plane). The plasmon is given for light polarised in the direction in which the crystal conducts best. That polarisation's ε₁ first rises through zero at 1.44 eV, but with an ε₂ of 14 that is too damped to count as a plasmon. The lowest zero that is sharp, or has little loss, is the plasmon at 10.75 eV.", "For light polarised in the direction in which the crystal conducts best, the ε₂ of the transitions between bands is already over 1 at 0.3 eV, the lowest energy that is looked at, so no onset is given. A clear window, in which it stays under 1 just above the plasmon, is looked for only where the plasmon lies under 5 eV.", "At 633 nm, depending on the polarisation, the reflectance runs from 47 to 55%, a contrast of 8 points.", "The absorption of a small sphere of it in water has no strong, clear peak between 0.5 and 5 eV, but rises to 55 μm² per μm³ by 5 eV. The sphere's plasmon needs ε₁ near −3.5 and a small ε₂.", "From 0.80 eV to 1.47 eV, ε₁ is negative for one polarisation and positive for another, and that is the widest of several such stretches. But to count as hyperbolic it has to be larger in size than ε₂ in both, and no such range is 0.05 eV wide. Within that stretch it comes nearest at 1.30 eV, where ε is −4.4 + 14i along c and 4.3 + 14i along b."]}, "run_times": {"this_property": ["r²SCAN single point with independent-particle optics (6 atoms, 576 k-points, 288-point k-mesh for the optics, 95 bands, k·p interpolation between the k-points): 93 s on 4 vCPUs (AMD EPYC)."]}}